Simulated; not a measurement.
{"layers_of": "chd", "formula": "C6H8", "series": "Only the coverage changes.", "abbreviations": {"chd": "1,3-cyclohexadiene, C6H8"}, "face": "Ru(10-11)", "about": "Part of a network of reactions for the thermal atomic layer deposition of Ru on itself. The slab was cut from the crystal at rev-vdW-DF2's lattice (a = 2.711, c = 4.276 Å), and is 6.5 Å thick, with its lowest 50% of atoms held. In rev-vdW-DF2 its surface energy is 10% above that of the lowest face that was tried, (0001). In rev-vdW-DF2's tests of this slab with Cl, CO and an adatom, a finer k-mesh than the energies' moved an energy of adsorption by up to 0.02 eV (1.0%), a wider cell (where the site was the same) by 0.008 eV (0.4%), and more held layers by 0.09 eV (4.8%), where the percentages are of those energies' mean size.", "method": "Plane-wave PAW DFT in our DFT code. rev-vdW-DF2 made the structures and vibrations, from starts that learned potentials proposed, and r²SCAN+rVV10, optB88-vdW and RPBE are single points on those structures. optB88-vdW is close kin to rev-vdW-DF2, so their agreement shows little. RPBE has no dispersion, so it binds large fragments too weakly, to the slab and to each other. A star marks what is adsorbed. Energies are electronic, with no zero-point energy unless they say so. PET-MAD ran with D3 dispersion. The slab is Ru96, with its lowest 48 atoms held, in a cell of 1.59 nm² by 25 Å, with a dipole correction. Its k-mesh is 2×2 shifted for structures and 2×2 shifted for energies, which are extrapolated from a Gaussian smearing of 0.2 eV. Each energy had a search for lower electronic states. rev-vdW-DF2's also tested for a magnet, and the other methods have spin only where it found one. Each layer is the lowest that was found with every copy whole and touching the slab, and with no atom of the slab over about 1.8 Å from its site. It has to repeat with the cell, so an order that doesn't fit is missed. Copies may not come within bonding distance, of about 1.25 single bonds, except by metal, Si or B atoms, or as bare P. Nothing here tests a layer against breaking up, or against a compound of the film. The cell holds only a few copies, and some counts can't pack evenly in it. So where the binding jumps, and by how much, depends on the cell as well as on the ligand. ", "known_errors": ["Against 9 binding energies of H, O and small molecules on Ru, Rh and Ir, derived from measurements, the mean absolute error was 0.33 eV (29% of the mean size) in rev-vdW-DF2, 0.49 (43%) in r²SCAN+rVV10, 0.33 (29%) in optB88-vdW and 0.29 (25%) in RPBE. In rev-vdW-DF2, all of them were too strong. RPBE's error is mostly that of NH₃ and two alkanes, which it binds too weakly or not at all. In rev-vdW-DF2, 7 differences between them of over 0.2 eV (0.61 on average) were 25% off, and 100% had the right sign. So rev-vdW-DF2 missed our pass mark (0.2 eV and 25%, with differences under 50% off and 85% right in sign). Trends between faces are barely tested. No measured case had a halogen, a precursor or a large ligand, or was on Mo or a compound.", "Against the 7 densest layers seen in vacuum on Ru and Rh, the mean absolute error was 0.10 of a layer (17% of the mean size) in rev-vdW-DF2, 0.14 (23%) in r²SCAN+rVV10, 0.10 (17%) in optB88-vdW and 0.08 (14%) in RPBE. Ours end where one more molecule binds by under 30 kT, partly at assumed temperatures, and Cl's and Br's were 56% and 31% too dense in rev-vdW-DF2, though slow sticking may limit the measured ones. Against 2 measured falls of binding with coverage on Ru, the mean absolute error was 0.18 eV (41% of the mean size) in rev-vdW-DF2, 0.15 (34%) in r²SCAN+rVV10, 0.18 (40%) in optB88-vdW and 0.07 (16%) in RPBE. So rev-vdW-DF2 met our pass mark (20% in the layers, and 0.2 eV and 50% in the falls). No measured case was of a large ligand, or on Mo or a compound.", "For 42 random fragments and faces, a search twice as long from another seed differed by 0.010 eV a copy on average over 216 counts (4% of their mean change with coverage), and 0.24 at worst, where no atom of the slab had moved by over 0.8 Å. Where one had, it was 0.037 eV a copy on average over 69 counts (11% of their mean change with coverage), and 0.23 at worst.", "In 54 random cases with no spin in the narrower cells, VASP's r²SCAN+rVV10 gave the changes in a copy's mean energy with coverage within 0.011 eV of this program's on average (2.4% of their mean size), and 0.05 eV at worst."], "search": "At each count the learned potential PET-MAD began 64 to 96 relaxations, of ordered and random arrangements and of changes to the lowest. Another learned potential also ranked the lowest, with short anneals. DFT relaxed up to 5 of each count, and a lower one may exist.", "reaction": "chd(g) → chd*", "how_to_read": "A further copy's energy is the mean for those added since the row before. Structures have z from the clean slab's highest atom, and leave out H. Distances between copies leave out H.", "clean_face_in_rev-vdW-DF2": {"sides_Å": [[12.7, 0.0], [-2.29, 12.49]], "repeats_of_its_smallest_cell": 12, "work_function_eV": 5.2, "highest_atoms_Å": "Ru 9.62 9.63 -2.27; Ru 3.27 9.63 -2.27; Ru 7.88 7.54 -2.27; Ru 1.53 7.54 -2.27; Ru 6.15 5.46 -2.27; Ru 10.76 3.38 -2.27; Ru -0.20 5.46 -2.27; Ru 4.41 3.38 -2.27; Ru 9.03 1.30 -2.27; Ru 2.68 1.30 -2.27; Ru 5.00 11.71 -2.27; Ru -1.34 11.71 -2.27; Ru 10.48 7.14 -1.95; Ru 4.13 7.14 -1.95; Ru 8.74 5.06 -1.95; Ru 2.39 5.06 -1.95; Ru 7.01 2.98 -1.95; Ru 11.62 0.90 -1.95; Ru 0.66 2.98 -1.95; Ru 5.27 0.90 -1.95; Ru 7.60 11.31 -1.95; Ru 1.25 11.31 -1.95; Ru 5.87 9.23 -1.95; Ru -0.48 9.23 -1.95; Ru 7.91 9.29 -0.28; Ru 1.56 9.29 -0.28; Ru 6.17 7.21 -0.28; Ru -0.18 7.21 -0.28; Ru 4.44 5.12 -0.28; Ru 9.05 3.04 -0.28; Ru 10.79 5.12 -0.28; Ru 2.70 3.04 -0.28; Ru 7.32 0.96 -0.28; Ru 0.97 0.96 -0.28; Ru 3.29 11.37 -0.28; Ru 9.64 11.37 -0.28; Ru 10.48 8.91 0.00; Ru 4.13 8.91 0.00; Ru 8.74 6.83 0.00; Ru 2.39 6.83 0.00; Ru 7.01 4.74 0.00; Ru 11.62 2.66 0.00; Ru 0.66 4.74 0.00; Ru 5.27 2.66 0.00; Ru 9.89 0.58 0.00; Ru 3.54 0.58 0.00; Ru 5.86 10.99 0.00; Ru -0.49 10.99 0.00"}, "layers": [{"copies": 1, "per_nm²": 0.6, "each_further_copy_eV": {"rev-vdW-DF2": -2.77, "r²SCAN+rVV10": -3.22, "optB88-vdW": -2.54, "RPBE": -0.95, "range": "2.27 eV, 96% of their mean size (0.68 eV without RPBE)", "signs": "agree"}, "in_rev-vdW-DF2": {"copies_by_their_bonds": {"C to 1 Ru (×2); C to 2 Ru (×2); H to 1 Ru (×2)": 1}, "bonds_to_the_slab_Å": {"C–Ru": "2.16 to 2.43", "H–Ru": "1.91 to 1.99"}, "mean_bader_charge_e": -0.44, "work_function_eV": 4.5, "largest_move_of_a_slab_atom_Å": 0.1, "structure_Å": "C 4.06 6.32 1.66; C 4.92 7.53 1.60; C 6.31 7.42 1.98; C 6.70 6.28 2.89; C 6.06 4.94 2.52; C 4.65 5.03 1.96"}}, {"copies": 2, "per_nm²": 1.3, "each_further_copy_eV": {"rev-vdW-DF2": -2.64, "r²SCAN+rVV10": -3.09, "optB88-vdW": -2.41, "RPBE": -0.8, "range": "2.29 eV, 102% of their mean size (0.68 eV without RPBE)", "signs": "agree"}, "mean_of_all_copies_eV": {"rev-vdW-DF2": -2.7, "r²SCAN+rVV10": -3.15, "optB88-vdW": -2.48, "RPBE": -0.87}, "in_rev-vdW-DF2": {"copies_by_their_bonds": {"C to 1 Ru (×2); C to 2 Ru (×2); H to 1 Ru (×2)": 2}, "bonds_to_the_slab_Å": {"C–Ru": "2.16 to 2.43", "H–Ru": "1.92 to 1.99"}, "to_the_nearest_other_copy_Å": "5.23", "mean_bader_charge_e": -0.49, "work_function_eV": 3.96, "largest_move_of_a_slab_atom_Å": 0.1, "structure_Å": "C 2.15 4.22 1.60; C 3.18 5.28 1.66; C 4.56 4.94 1.97; C 4.90 3.57 2.53; C 3.70 2.70 2.91; C 2.52 2.87 1.98; C 7.36 10.46 1.60; C 8.39 11.52 1.67; C 9.77 11.17 1.97; C 10.11 9.80 2.53; C 8.90 8.93 2.90; C 7.72 9.11 1.98"}}, {"copies": 3, "per_nm²": 1.9, "each_further_copy_eV": {"rev-vdW-DF2": -2.6, "r²SCAN+rVV10": -2.91, "optB88-vdW": -2.6, "RPBE": -0.94, "range": "1.97 eV, 87% of their mean size (0.31 eV without RPBE)", "signs": "agree"}, "mean_of_all_copies_eV": {"rev-vdW-DF2": -2.67, "r²SCAN+rVV10": -3.07, "optB88-vdW": -2.52, "RPBE": -0.9}, "in_rev-vdW-DF2": {"copies_by_their_bonds": {"C to 1 Ru (×4)": 1, "C to 1 Ru (×3); C to 2 Ru": 1, "C to 1 Ru (×2); C to 2 Ru (×2); H to 1 Ru (×2)": 1}, "bonds_to_the_slab_Å": {"C–Ru": "2.16 to 2.53", "H–Ru": "1.92 to 1.99"}, "to_the_nearest_other_copy_Å": "3.80 to 3.97", "mean_bader_charge_e": -0.47, "work_function_eV": 3.79, "largest_move_of_a_slab_atom_Å": 0.14, "structure_Å": "C 1.86 11.88 1.80; C 0.81 10.86 1.94; C -0.54 11.25 2.26; C -0.85 12.68 2.67; C 0.38 13.48 3.09; C 1.59 13.24 2.21; C 8.24 11.87 1.77; C 7.19 10.85 1.91; C 5.84 11.23 2.25; C 5.53 12.65 2.69; C 6.77 13.45 3.11; C 7.97 13.22 2.21; C 4.91 7.32 1.67; C 3.88 6.26 1.60; C 4.25 4.90 1.97; C 5.43 4.73 2.90; C 6.63 5.60 2.53; C 6.29 6.98 1.97"}}, {"copies": 4, "per_nm²": 2.5, "each_further_copy_eV": {"rev-vdW-DF2": -2.71, "r²SCAN+rVV10": -3.06, "optB88-vdW": -2.64, "RPBE": -1.11, "range": "1.95 eV, 82% of their mean size (0.42 eV without RPBE)", "signs": "agree"}, "mean_of_all_copies_eV": {"rev-vdW-DF2": -2.68, "r²SCAN+rVV10": -3.07, "optB88-vdW": -2.55, "RPBE": -0.95}, "in_rev-vdW-DF2": {"copies_by_their_bonds": {"C to 1 Ru (×3); C to 2 Ru": 4}, "bonds_to_the_slab_Å": {"C–Ru": "2.15 to 2.43"}, "to_the_nearest_other_copy_Å": "3.96 to 3.98", "mean_bader_charge_e": -0.49, "work_function_eV": 3.66, "largest_move_of_a_slab_atom_Å": 0.13, "structure_Å": "C 6.67 2.23 1.70; C 7.52 3.43 1.82; C 6.95 4.69 2.25; C 5.53 4.74 2.79; C 4.99 3.37 3.21; C 5.33 2.26 2.23; C -0.81 8.47 1.70; C 0.05 9.67 1.81; C -0.52 10.93 2.25; C -1.93 10.99 2.80; C -2.48 9.62 3.22; C -2.16 8.51 2.24; C 1.33 3.43 1.70; C 0.31 2.37 1.81; C -1.03 2.69 2.24; C -1.35 4.07 2.80; C -0.10 4.86 3.22; C 1.05 4.75 2.24; C 6.54 9.68 1.70; C 5.52 8.62 1.81; C 4.18 8.95 2.25; C 3.87 10.34 2.80; C 5.12 11.12 3.22; C 6.27 11.00 2.24"}}, {"copies": 5, "per_nm²": 3.2, "each_further_copy_eV": {"rev-vdW-DF2": 0.65, "r²SCAN+rVV10": 0.41, "optB88-vdW": 0.81, "RPBE": 3.13, "range": "2.72 eV, 218% of their mean size (0.40 eV without RPBE)", "signs": "agree"}, "mean_of_all_copies_eV": {"rev-vdW-DF2": -2.02, "r²SCAN+rVV10": -2.37, "optB88-vdW": -1.88, "RPBE": -0.13}, "in_rev-vdW-DF2": {"copies_by_their_bonds": {"C to 1 Ru; C to 2 Ru; H to 1 Ru": 1, "C to 1 Ru (×4); C to 2 Ru; H to 1 Ru": 1, "C to 1 Ru (×3); C to 2 Ru": 1, "C to 1 Ru (×2); C to 2 Ru (×2); H to 1 Ru (×2)": 1, "C to 1 Ru (×3); C to 3 Ru; H to 1 Ru": 1}, "bonds_to_the_slab_Å": {"C–Ru": "2.13 to 2.50", "H–Ru": "1.87 to 2.00"}, "to_the_nearest_other_copy_Å": "3.09 to 3.53", "mean_bader_charge_e": -0.51, "work_function_eV": 3.52, "largest_move_of_a_slab_atom_Å": 0.2, "structure_Å": "C 8.01 5.65 1.86; C 7.21 6.25 2.95; C 7.76 6.48 4.16; C 9.23 6.22 4.39; C 10.02 6.54 3.12; C 9.47 5.77 1.92; C 0.40 1.88 1.71; C 1.70 2.59 1.78; C 1.65 4.03 1.94; C 0.41 4.67 2.51; C -0.58 3.69 3.12; C -0.81 2.52 2.21; C 3.37 7.54 2.05; C 1.94 7.66 2.01; C 1.37 9.02 1.93; C 2.01 10.03 2.90; C 3.51 9.77 3.17; C 4.15 8.76 2.23; C 6.01 0.38 1.55; C 4.86 1.28 1.66; C 5.08 2.60 2.23; C 6.23 2.75 3.20; C 7.53 2.05 2.79; C 7.31 0.77 2.00; C 7.98 9.52 1.86; C 9.39 9.77 1.62; C 9.96 11.08 1.92; C 9.19 11.75 3.04; C 7.72 11.92 2.68; C 7.07 10.66 2.08"}}, {"copies": 6, "per_nm²": 3.8, "each_further_copy_eV": {"rev-vdW-DF2": -0.51, "r²SCAN+rVV10": -0.74, "optB88-vdW": -0.61, "RPBE": 0.9, "range": "1.64 eV, 238% of their mean size (0.23 eV without RPBE)", "signs": "differ, but only by RPBE's"}, "mean_of_all_copies_eV": {"rev-vdW-DF2": -1.77, "r²SCAN+rVV10": -2.1, "optB88-vdW": -1.67, "RPBE": 0.04}, "in_rev-vdW-DF2": {"copies_by_their_bonds": {"C to 1 Ru (×2); C to 2 Ru (×2); H to 1 Ru": 2, "C to 1 Ru; C to 2 Ru; H to 1 Ru": 2, "C to 2 Ru (×2); H to 1 Ru (×2)": 1, "C to 1 Ru (×3); C to 2 Ru": 1}, "bonds_to_the_slab_Å": {"C–Ru": "2.12 to 2.48", "H–Ru": "1.86 to 1.98"}, "to_the_nearest_other_copy_Å": "3.02 to 3.19", "mean_bader_charge_e": -0.44, "work_function_eV": 3.48, "largest_move_of_a_slab_atom_Å": 0.22, "structure_Å": "C -0.85 8.44 1.68; C 0.23 9.43 1.55; C 0.15 10.68 2.24; C -0.88 10.79 3.34; C -2.23 10.24 2.92; C -2.12 8.93 2.17; C 0.14 1.92 1.79; C -0.40 1.24 2.99; C -0.47 1.86 4.19; C -0.13 3.31 4.33; C -0.50 4.03 3.03; C 0.16 3.39 1.83; C 3.86 6.31 1.64; C 4.72 7.51 1.69; C 4.15 8.71 2.23; C 3.04 8.67 3.25; C 2.21 7.36 3.31; C 2.55 6.34 2.24; C 5.98 1.37 1.70; C 4.87 0.44 1.90; C 3.58 0.98 2.26; C 3.45 2.41 2.76; C 4.77 2.97 3.24; C 5.88 2.71 2.25; C 8.07 5.41 1.87; C 7.14 5.73 2.95; C 7.47 6.44 4.05; C 8.84 6.98 4.24; C 9.88 6.19 3.44; C 9.47 5.79 2.01; C 6.70 12.78 2.94; C 7.19 11.93 1.84; C 7.12 10.48 1.97; C 6.78 9.97 3.37; C 5.80 10.84 4.17; C 6.08 12.30 4.02"}}], "denser_layers": "With 7 copies PET-MAD's relaxations left no such layer: two copies came within bonding distance (44 starts); a copy rose out of contact with the slab (18 starts); a copy broke up (1 start); one of the slab's atoms left its site (1 start). DFT didn't try that count. So the last row is where the search ended, and a real layer may saturate before or after it.", "unevenness": "In rev-vdW-DF2 these counts lie above patches of a thinner and a denser layer: 5 (0.58 eV a cell). Either the copies gather into islands, or the cell or the search missed a lower arrangement.", "lower_structures": ["In rev-vdW-DF2, with 1 in the cell, a start in which a copy broke up ended 0.46 eV a cell lower, so that layer is at best metastable.", "In rev-vdW-DF2, with 4 in the cell, a start in which a copy broke up ended 0.16 eV a cell lower, so that layer is at best metastable."], "whether_the_methods_agree_on_further_copies": {"margin_eV": 0.05, "on_each_member's_sign": {"agree": 5, "disagree": 1}, "on_each_pair's_order": {"agree": 10, "disagree": 3, "too_close_to_tell": 2}}, "run_times": ["a search for a fragment's layers with the learned potential PET-MAD (194 atoms): 3,810 s on 16 vCPUs (AMD EPYC).", "anneals by molecular dynamics, and relaxations with a learned potential, and not DFT, 6 runs (110 to 180 atoms): 96 to 144 s each on one shared H100.", "relaxations with a learned potential, and not DFT, 6 runs (110 to 180 atoms): 2 to 3 s each on one shared H100.", "rev-vdW-DF2 relaxation of a slab in our DFT code, 27 runs (96 to 180 atoms): 87 to 986 s each on 16 vCPUs (AMD EPYC, Intel Xeon).", "rev-vdW-DF2 single point on a slab in our DFT code, with a search for lower electronic states, 8 runs (96 to 180 atoms): 45 to 1,874 s each on 16 vCPUs (AMD EPYC, Intel Xeon).", "r²SCAN+rVV10 single point on a slab in our DFT code, with a search for lower electronic states, 7 runs (96 to 180 atoms): 274 to 1,029 s each on 16 vCPUs (AMD EPYC, Intel Xeon).", "optB88-vdW single point on a slab in our DFT code, with a search for lower electronic states, 7 runs (96 to 180 atoms): 58 to 227 s each on 16 vCPUs (AMD EPYC, Intel Xeon).", "RPBE single point on a slab in our DFT code, with a search for lower electronic states, 7 runs (96 to 180 atoms): 39 to 72 s each on 16 vCPUs (AMD EPYC, Intel Xeon)."]}